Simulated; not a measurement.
{"title": "HBr splitting its H–Br bond, from starts over Ti and O, on bare anatase TiO₂(101)", "sort": "an etchant's dissociation", "process": "chemical etching, by neutral molecules or atoms in a vacuum, with no ions, light or solvent", "equation": "the surface + HBr(g) → Br (on 1 Ti) + H (on 1 O)", "notation": "A star marks an atom that is bound to the rest of the solid, a dot a dangling bond, and (g) one molecule or atom in the gas.", "surface": "bare anatase TiO₂(101).", "molecules": ["HBr, hydrogen bromide"], "series": [{"series": "A molecule parts over two of the surface's atoms (the proton's relay: none; the surface: bare anatase TiO₂(101); the atoms to which its halves are drawn: Ti and O)", "what_changes": "the etchant", "here": "HBr"}, {"series": "A molecule parts over two of the surface's atoms (the etchant: HBr; the proton's relay: none; the atoms to which its halves are drawn: a cation and O)", "what_changes": "the surface and its site", "here": "bare anatase TiO₂(101); Ti and O"}, {"series": "A molecule parts over two of the surface's atoms (the etchant: HBr; the proton's relay: none; the surface: bare anatase TiO₂(101); the atoms to which its halves are drawn: Ti and O; the earlier steps' gas: HBr)", "what_changes": "the number of earlier steps on that atom", "here": "0"}], "method": {"slab": "The slab was cut from the bulk crystal, with 4 corrugated layers, of which the lowest is held. Its back is bare and relaxed. For this record DFT relaxed all but the 36 held atoms of the slab's 144 (Ti₄₈O₉₆), in a periodic cell of 11.33 by 10.25 Å at 90° (1.16 nm²) that is 27.5 Å high.", "dft": "Plane-wave PAW DFT, with a cutoff of 540 eV (around which the plane waves fade out), the Γ point alone, Gaussian smearing of 0.01 eV and a dipole correction. Each gas is one molecule in a box, at the same cutoff. Structures were converged on r²SCAN+rVV10's own forces, to 0.03 eV/Å unless a doubt says otherwise, by our optimiser, in which a learned potential only chooses the next point. Each energy is then a single point with a search for lower electronic states, magnetic ones included. The values in HSE06-D3(BJ), rev-vdW-DF2, RPBE and ωB97M-V are such single points on r²SCAN+rVV10's structures, and not those methods' own minima or saddles. RPBE has no dispersion term, so can put a state that dispersion binds, as it does a large adsorbed molecule, far too high.", "search": "Paths were searched with the potential PET-MAD (PET-MAD-S 1.6, learned from r²SCAN without spin), with D3(BJ) added. From 3 choices of reacting atoms it relaxed 101 poses with the bonds half made, tried to climb from 7 of them to saddles, and drove the bonds from 10 other starts, and found 17 paths, repeats included. The choices were of these sorts: over two bonded atoms; over two atoms that aren't bonded. 5 of the lowest paths were then tried in DFT. The record gives one that runs downhill from the gas if there is one, and otherwise the lowest, preferring those without side reactions. A lower path, or another reaction altogether, may exist. Any barrier between the gas and the path's start wasn't searched for in DFT. Beside those counts, a second search from 28 new starts, with another learned potential, offered DFT two further paths.", "zero_point_terms": "They are harmonic, from the vibrations of 11 atoms at and around the reacting bonds, with all the others held.", "warnings": "The optimiser's points go through the program's interface for dynamics, which can warn of a trajectory's energy whenever the search jumps to an unrelated structure. A real change of electronic state at a given structure shows against its single point, and is then listed as a doubt."}, "known_errors": ["This sort of step hasn't been checked against measurements. Where 17 saddles from the same search were set against experiments, mostly for small molecules on silicon and metals, r²SCAN+rVV10's energy from the gas was off by 0.38 eV on average (70% of their mean size), and too low in 16.", "In a random 44 steps with a whole barrier, a harder search from another seed moved that by a mean 0.04 eV (3%), and lowered no highest saddle by over 0.05 eV, but in two it found only a barrier 0.3 or 0.5 eV (5 or 48%) higher. Of eight with a partial or stray path, it lowered one by 1.05 eV (75% of those barriers' mean). Of 11 with no barrier, it gave a saddle in one. ", "Energies are electronic ones, extrapolated to no smearing, with no zero-point, thermal or entropy terms and no spin–orbit coupling. They hold for this slab and coverage, and the slab's size wasn't varied for this case."], "reacting_bonds": {"mechanism_searched": "The molecule's Br is drawn towards Ti, but may end elsewhere. Its H is drawn towards O, but may end elsewhere.", "site_and_mechanism": "over two atoms that aren't bonded", "bonds_to_break": ["Br145–H146"], "pairs_that_the_search_drew_together": ["Ti133–Br145", "O141–H146"]}, "outcome": "No barrier was found along this path. DFT followed it downhill to the reacted state. It starts 0.25 eV below the reactants apart, with the gas's nearest atom 2.9 Å from one of the surface's. The gas can also stay whole, as the adsorbed complex, and the barrier from that is unknown.", "values": [{"quantity": "barrier from the path's start to its end", "definition": "No saddle was found, in r²SCAN+rVV10. The other methods didn't test that.", "eV": {"r²SCAN+rVV10": 0.0}}, {"quantity": "adsorption energy", "definition": "The energy of the adsorbed complex less that of the reactants apart. It's negative where the gas binds, before it reacts. Only places near the reacting sites were searched.", "eV": {"r²SCAN+rVV10": -0.44, "HSE06-D3(BJ)": -0.48, "rev-vdW-DF2": -0.35, "RPBE": 0.05, "ωB97M-V": -0.44}, "agreement": "The slab's 4 methods with dispersion agree on the sign, and span 0.13 eV, or 30% of r²SCAN+rVV10's value. RPBE, without dispersion, has the opposite sign to r²SCAN+rVV10.", "zero_point_term_to_add_eV": {"r²SCAN+rVV10": 0.03}}, {"quantity": "reaction energy", "definition": "The energy of the path's end less that of the reactants apart. It's negative where the step releases energy. The product is the minimum in which this path ends, and may not be the lowest.", "eV": {"r²SCAN+rVV10": -1.14, "HSE06-D3(BJ)": -1.19, "rev-vdW-DF2": -0.94, "RPBE": -0.44, "ωB97M-V": -1.07}, "agreement": "The slab's 4 methods with dispersion agree on the sign, and span 0.25 eV, or 22% of r²SCAN+rVV10's value. RPBE, without dispersion, has the same sign as r²SCAN+rVV10.", "zero_point_term_to_add_eV": {"r²SCAN+rVV10": 0.12}}], "notes": ["A separate search over sites and conformers found no product of this equation alone that lies more than 0.05 eV below this path's."], "states": {"about": "All of these are r²SCAN+rVV10's, unless a key names another method. An atom's number is its place in the cell, and a bonded neighbour is any atom within about 1.3 times the sum of the covalent radii, which at a saddle can be a mere contact. Energies count from the surface before the step, with any arriving gas far away. Stiff vibrations are the harmonic ones above 1300 cm⁻¹, of the atoms around the reacting bonds alone. A slab's gap and edges are those of the whole thin slab at its k-points, surface states and underside included, so they aren't the material's own. Where a molecule has no bound empty level, its LUMO is a state of its box. The dipole is the whole cell's, and is positive where its positive end is on top.", "in_order": [{"state": "the surface before the step", "is": "a minimum", "bonded_neighbours_Å": {"Ti133": "O109 1.77, O139 1.82, O127 1.97, O128 1.97, O123 2.03", "O141": "Ti135 1.82, Ti117 1.84"}, "bader_charges_e": {"Ti133": 2.29, "O141": -1.04}, "gap_eV": {"r²SCAN+rVV10": 2.89, "HSE06-D3(BJ)": 4.03}, "band_edges_from_the_vacuum_eV": {"r²SCAN+rVV10": {"highest_filled": -7.85, "lowest_empty": -4.96}, "HSE06-D3(BJ)": {"highest_filled": -8.58, "lowest_empty": -4.55}}, "dipole_e_Å": 0.0}, {"state": "the arriving gas", "is": "a molecule of HBr", "lengths_Å": {"Br145–H146": 1.42}, "stiff_vibrations_per_cm": [2637], "bonded_neighbours_Å": {"Br145": "H146 1.42", "H146": "Br145 1.42"}, "bader_charges_e": {"Br145": -0.13, "H146": 0.13}, "homo_lumo_gap_eV": {"r²SCAN+rVV10": 6.8, "HSE06-D3(BJ)": 7.31}}, {"state": "the adsorbed complex", "is": "a minimum off the path, the lowest that was found with the gas whole, which may lie at another site", "energy_eV": -0.44, "lengths_Å": {"Br145–H146": 1.42, "Br145–Ti133": 3.02, "H146–Ti133": 3.23}, "stiff_vibrations_per_cm": [2599], "bonded_neighbours_Å": {"Ti133": "O109 1.80, O139 1.84, O128 1.97, O127 1.97, O123 2.03, Br145 3.02", "Br145": "H146 1.42, Ti133 3.02", "H146": "Br145 1.42"}, "bader_charges_e": {"Ti133": 2.3, "Br145": -0.12, "H146": 0.17, "sum over the atoms from the gas": 0.05}, "gap_eV": {"r²SCAN+rVV10": 2.89, "HSE06-D3(BJ)": 4.03}, "dipole_e_Å": 0.23}, {"state": "the path's start", "is": "no minimum, but the point from which DFT's free relaxation began, as the potential's search placed it", "energy_eV": -0.25, "lengths_Å": {"Br145–H146": 1.42, "Ti133–Br145": 3.97, "O141–H146": 2.9}}, {"state": "the path's end", "is": "a minimum", "energy_eV": -1.14, "lengths_Å": {"Br145–H146": 2.46, "Ti133–Br145": 2.49, "O141–H146": 0.98}, "stiff_vibrations_per_cm": [3495], "bonded_neighbours_Å": {"Ti133": "O139 1.81, O127 1.95, O128 2.01, O109 2.02, O123 2.11, Br145 2.49", "O141": "H146 0.98, Ti135 1.96, Ti117 2.05", "Br145": "Ti133 2.49", "H146": "O141 0.98"}, "bader_charges_e": {"Ti133": 2.29, "O141": -1.24, "Br145": -0.58, "H146": 0.62, "sum over the atoms from the gas": 0.05}, "gap_eV": {"r²SCAN+rVV10": 1.99, "HSE06-D3(BJ)": 2.87}, "dipole_e_Å": -0.21}]}, "structures": {"about": "Positions in Å of the reacting groups and the atoms that hold them, with the vacuum along +z. The minima and saddles are r²SCAN+rVV10's. The slab is periodic in its plane, so two bonded atoms may be printed a cell apart.", "the path's start": "O109 1.89 1.96 16.46; Ti117 3.77 -1.33 17.41; O123 1.89 -0.94 17.41; O127 0.00 0.51 18.17; O128 3.78 0.51 18.17; Ti133 1.89 1.01 17.98; Ti135 3.78 -4.11 17.94; O139 1.89 2.63 18.83; O141 3.77 -2.51 18.82; Br145 2.21 -0.40 21.68; H146 2.74 -1.69 21.41", "the path's end": "O109 1.87 2.01 16.54; Ti117 3.74 -1.16 17.21; O123 1.88 -0.87 17.33; O127 -0.04 0.56 18.13; O128 3.80 0.58 18.03; Ti133 1.86 1.01 18.29; Ti135 3.75 -4.13 17.88; O139 1.88 2.72 18.89; O141 3.69 -2.41 18.84; Br145 2.03 -0.07 20.53; H146 3.15 -2.04 19.56"}, "run_times": ["search for the step's paths with the learned potential PET-MAD and D3(BJ) (146 atoms): 1,293 s on 16 vCPUs (AMD EPYC).", "starts for a second search with the learned potential PET-MAD and D3(BJ) (146 atoms): 277 s on 8 vCPUs (Intel Xeon).", "searches for saddles and their ends with a learned potential, and not DFT (146 atoms): 12 s on one shared H100.", "single points on a second search's paths with the learned potential PET-MAD and D3(BJ) (146 atoms): 137 s on 4 vCPUs (AMD EPYC).", "r²SCAN+rVV10 relaxation, with the learned potential PET-MAD choosing the steps, 6 runs (144 to 146 atoms): 49 to 174 s each on 16 vCPUs (AMD EPYC, Intel Xeon).", "r²SCAN+rVV10 single point, with a search for lower electronic states, 8 runs (144 to 146 atoms): 75 to 227 s each on 16 vCPUs (AMD EPYC, Intel Xeon).", "r²SCAN+rVV10 relaxation of a molecule in the DFT code, with the learned potential PET-MAD choosing the steps (2 atoms): 13 s on 8 vCPUs (AMD EPYC).", "r²SCAN+rVV10 single point of a molecule in the DFT code, with a search for lower electronic states (2 atoms): 16 s on 8 vCPUs (AMD EPYC).", "r²SCAN+rVV10 search for saddles and their ends in the DFT code, with the learned potential PET-MAD choosing the steps (146 atoms): 1,023 s on 16 vCPUs (AMD EPYC).", "search for the lowest product with the learned potential PET-MAD and D3(BJ) (146 atoms): 420 s on 16 vCPUs (AMD EPYC).", "rev-vdW-DF2 single point of a molecule in the DFT code, with a search for lower electronic states (2 atoms): 11 s on 8 vCPUs (AMD EPYC).", "RPBE single point of a molecule in the DFT code, with a search for lower electronic states (2 atoms): 6 s on 8 vCPUs (AMD EPYC).", "HSE06-D3(BJ) single point of a molecule in the DFT code, with a search for lower electronic states (2 atoms): 13 s on 8 vCPUs (AMD EPYC).", "ωB97M-V single point of a molecule in the DFT code, with a search for lower electronic states (2 atoms): 33 s on 8 vCPUs (AMD EPYC).", "rev-vdW-DF2 single point, with a search for lower electronic states (144 atoms): 60 s on 16 vCPUs (AMD EPYC).", "RPBE single point, with a search for lower electronic states (144 atoms): 67 s on 16 vCPUs (AMD EPYC).", "HSE06-D3(BJ) single point, with a search for lower electronic states (144 atoms): 16 s on one H200.", "ωB97M-V single point, with a search for lower electronic states (144 atoms): 31 s on one H200.", "rev-vdW-DF2 single points on 2 structures in the DFT code, with a search for lower electronic states (146 atoms): 165 s on 16 vCPUs (AMD EPYC).", "RPBE single points on 2 structures in the DFT code, with a search for lower electronic states (146 atoms): 109 s on 16 vCPUs (AMD EPYC).", "HSE06-D3(BJ) single points on 2 structures in the DFT code, with a search for lower electronic states (146 atoms): 53 s on one H200.", "ωB97M-V single points on 2 structures in the DFT code, with a search for lower electronic states (146 atoms): 82 s on one H200.", "r²SCAN+rVV10 force constants by finite differences in the DFT code, 3 runs (144 to 146 atoms): 777 to 1,041 s each on 16 vCPUs (AMD EPYC).", "r²SCAN+rVV10 force constants by finite differences in the DFT code (2 atoms): 20 s on 8 vCPUs (AMD EPYC)."]}